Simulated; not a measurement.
{"formula": "Ag2GeS3", "space_group": "Imm2", "property": "band gap", "method": {"name": "HSE06, without phonons or spin–orbit coupling, but for the values that name the coupling", "program": "dft", "known_error": "In our tests on 80 compounds of Cu or Ag, HSE06 missed the measured gap by 0.35 eV on average, and was usually too narrow."}, "notes": ["The change that spin–orbit coupling makes to the gap is from HSE06 made self-consistent with it.", "Coordinates of k are in the reciprocal axes of the conventional cell."], "caution": "The crystal's structure or ground state is in some doubt; see the notes after the results.", "values": {"band_gap_eV": 0.8, "gap_type": "indirect", "valence_top_at": "zone-boundary point k = (0, 1, 0)", "conduction_bottom_at": "Γ", "least_direct_gap_eV": 0.88, "least_direct_gap_at": "Γ", "band_gap_with_spin_orbit_eV": 0.79, "least_direct_gap_with_spin_orbit_eV": 0.87}, "measured": ["Measured on Ag2GeS3 (Cmc21): band gap 1.98 eV (optical absorption edge).", "Measured on Ag2GeS3 (Cmc21): optical gap 2.04 eV (extrapolated as for an indirect gap, at an unstated temperature, by diffuse reflectance, on a polycrystalline sample).", "Measured on Ag2GeS3 (Cmc21): smallest direct gap 2.13 eV (powder, UV-vis diffuse reflectance)."], "structure": {"cell": {"a": 3.761, "b": 11.754, "c": 6.039}, "sites": [["Ag", "4d", 0, 0.342, 0], ["Ge", "2a", 0, 0, 0.028], ["S", "2b", 0, 0.5, 0.2902], ["S", "4d", 0, 0.1575, 0.2161]], "relaxed_in": "r²SCAN", "starting_structure": "a calculated one from the Alexandria database"}, "ground_state": {"method": "r²SCAN", "program": "dft", "energy_above_hull_meV_per_atom": 28, "band_gap_eV": 0.15, "magnetic_order": "none"}, "notes_on_the_results": {"notes": ["The remaining notes are on the crystal's structure and ground state.", "The crystal lies 28 meV per atom above another structure of this formula, one from our own calculations in space group Cc.", "Another structure of this formula, one from the Materials Project in space group Cmc2_1, lies 22 meV per atom below the crystal."]}, "run_times": {"this_property": ["HSE06 single point with band energies, 2 runs (6 atoms, 135 k-points, bands at 4 k-points): 27 to 44 s each on 16 vCPUs.", "HSE06 single point (6 atoms, 135 k-points): 37 s on 16 vCPUs (AMD EPYC).", "r²SCAN+SOC single point with band energies (6 atoms, 96 k-points, with a search for the band edges over many further k-points): 10 s on 16 vCPUs (AMD EPYC).", "HSE06+SOC single point with band energies, 2 runs (6 atoms, 135 k-points): 2.6 min (bands at 1 k-point) and 4.0 min (bands at 4 k-points) on 16 vCPUs (AMD EPYC).", "Together these used 2.3 vCPU-hours."]}}